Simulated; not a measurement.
{"formula": "RbInTe2", "space_group": "I4/mcm", "property": "electronic permittivity and Born charges", "method": {"name": "HSE06 perturbation theory, with the ions held, on the structure from r²SCAN+rVV10", "program": "dft", "known_error": "In our tests of HSE06 on 19 crystals without moments, the electronic permittivity was typically 2% from the measured one, and at worst 35% too low."}, "notes": ["The indices and the reflectance, at normal incidence, hold well below the gap and above the vibrations, and the polarisability is by Clausius and Mossotti's relation. A single permittivity is a mean over directions, and the single index and the reflectance follow from the mean electronic permittivity. The principal indices are listed lowest first, and the birefringence is their spread.", "Tensors have x along a and y in the plane of a and b, and a Born tensor is that of the atom at its site's listed position, with a row for each direction of the field.", "The structure's stability wasn't tested in HSE06.", "The values leave out spin–orbit coupling.", "The remaining notes are on the crystal's structure and ground state.", "The gap in r²SCAN+rVV10 is typically 20 to 30% too narrow, by our tests.", "With spin–orbit coupling a gap in r²SCAN+rVV10 is usually too narrow, so it needn't be nearer the real one than the gap without."], "caution": "Some of these results are doubtful; see the notes after them.", "values": {"electronic_permittivity": 6.29, "refractive_index": 2.51, "principal_refractive_indices": [2.364, 2.364, 2.775], "birefringence": 0.411, "reflectance_below_the_gap": 0.185, "electronic_polarisability_Å3_per_formula_unit": 21.9, "electronic_permittivity_tensor": [[5.59, 0, 0], [0, 5.59, 0], [0, 0, 7.7]], "born_charges_e": [{"site": "Rb", "mean": 1.27, "tensor": [[1.38, 0, 0], [0, 1.38, 0], [0, 0, 1.04]]}, {"site": "In", "mean": 2.7, "tensor": [[2.1, 0, 0], [0, 2.1, 0], [0, 0, 3.91]]}, {"site": "Te", "mean": -1.98, "tensor": [[-1.74, -0.3, 0], [-0.3, -1.74, 0], [0, 0, -2.48]]}]}, "structure": {"cell": {"a": 8.817, "c": 7.39}, "sites": [["Rb", "4a", 0, 0, 0.25], ["In", "4b", 0, 0.5, 0.25], ["Te", "8h", 0.1717, 0.6717, 0]], "relaxed_in": "r²SCAN+rVV10", "starting_structure": "a calculated one from the Materials Project"}, "ground_state": {"method": "r²SCAN+rVV10", "program": "dft", "energy_above_hull_meV_per_atom": 0, "magnetic_order": "none"}, "notes_on_the_results": {"notes": ["Where the gap without exact exchange is narrow or closed, as it is here, HSE06's electronic permittivity can be far off."]}, "run_times": {"this_property": ["HSE06 single point (8 atoms, 3×3×3 k-mesh): 10 s on 16 vCPUs (AMD EPYC).", "HSE06 DFPT permittivity and Born charges with their ground state (8 atoms, 3×3×3 k-mesh, further k-points of its own for the field's response): 96 s on 32 vCPUs (AMD EPYC).", "Together these used 54 vCPU-minutes."]}}